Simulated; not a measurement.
{"formula": "Ba2OS", "space_group": "Cmc2_1", "property": "effective masses", "method": {"name": "r²SCAN+rVV10 without spin–orbit coupling or phonons, as the bare bands' conductivity masses, averaged over each edge's carriers at 300 K", "program": "The DFT code and BoltzTraP2 26.3.1", "known_error": "We have no test on bands as narrow as its holes', whose masses depend strongly on the functional, and whose real carriers often hop as small polarons, while in our tests the electrons' masses of 12 semiconductors were 8% off HSE06's."}, "notes": ["A carrier's mass is the harmonic mean over directions.", "The distance to the next band is the least at one k-point, among the states within 0.1 eV of the edge.", "Coordinates of k are in the reciprocal axes of the conventional cell.", "The remaining notes are on the crystal's structure and ground state.", "The gap in r²SCAN+rVV10 is typically 20 to 30% too narrow, by our tests."], "caution": "Some of these results are doubtful; see the notes after them.", "structure": {"cell": {"a": 4.356, "b": 16.858, "c": 6.476}, "sites": [["Ba", "4a", 0, 0.064, 0], ["Ba", "4a", 0, 0.3286, 0.0591], ["O", "4a", 0, 0.0791, 0.6163], ["S", "4a", 0, 0.3151, 0.572]], "relaxed_in": "r²SCAN+rVV10", "starting_structure": "a calculated one from the Open Quantum Materials Database"}, "values": {"electron_mass_mₑ": 0.57, "electron_masses_by_direction_mₑ": {"along a": 0.43, "along c": 0.66, "along b": 0.72}, "electron_density_of_states_mass_mₑ": 0.55, "effective_density_of_conduction_states_at_300_K_per_cm3": 1e+19, "conduction_bottom_at": "Γ", "distance_to_the_next_conduction_band_eV": 1.1, "hole_mass_mₑ": 4.1, "hole_masses_by_direction_mₑ": {"along c": 1.9, "along a": 5.8, "along b": 26}, "hole_density_of_states_mass_mₑ": 6.5, "effective_density_of_valence_states_at_300_K_per_cm3": 4.1e+20, "valence_top_at": "zone-boundary point k = (0.5, 0.5, 0)", "distance_to_the_next_valence_band_eV": 0.02}, "ground_state": {"method": "r²SCAN+rVV10", "program": "dft", "energy_above_hull_meV_per_atom": 129, "magnetic_order": "none"}, "notes_on_the_results": {"notes": ["HSE06 puts the valence top at zone-boundary point k = (0, 1, 0), so the holes' masses may differ from these.", "The remaining notes are on the crystal's structure and ground state.", "Another structure of this formula, one built by analogy with a form of Ba₂OTe, in space group P4/nmm, lies 32 meV per atom below the crystal."]}, "run_times": {"this_property": ["r²SCAN+rVV10 single point with band energies, 3 runs (8 atoms, 48 k-points): from 8 s (bands at 1 k-point) to 17 s (bands at 51 k-points) on 4 vCPUs (AMD EPYC), summing to 36 s.", "r²SCAN+rVV10 single point with band energies, 4 runs (8 atoms, 48 k-points): from 12 s (bands at 255 k-points) to 17 s (bands at 320 k-points) on 16 vCPUs (AMD EPYC), summing to 55 s.", "BoltzTraP2, band interpolation and Boltzmann transport (8 atoms, 7 bands, 582 irreducible k-points): 23 s on 4 vCPUs (AMD EPYC).", "Together these used 19 vCPU-minutes."]}}